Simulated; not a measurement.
{"material": "amorphous In₈₈Zn₁₂ oxide", "family": "amorphous oxide semiconductors", "design": {"base": "In", "second": "Zn", "second_percent": 12, "third": null, "third_percent": 0, "fourth": null, "fourth_percent": 0}, "nominal_atomic_percent": {"In": 36.07, "O": 59.02, "Zn": 4.92}, "method": "One cell of this glass, which learned potentials quenched from the melt and DFT then relaxed. One cell's values scatter about the glass's. Springs kept the hot anions from pairing. So fast a quench leaves more disorder than a real glass has, and the composition may really crystallise or unmix. VASP then calculated the cells in r²SCAN+rVV10 at one k-point, without spin. A cell counts as relaxed if no force is over 0.15 eV/Å. A learned potential proposes how the ions follow a strain or a field, and directions in which it slides are pinned. That can leave one cell's modulus a fifth too high. The moduli are Voigt's averages, an upper bound. Neighbours are counted within 1.32 times the cation's usual distance to its three nearest anions, and their means are over the cations. The mean bond length averages each kind of bond's median. The formation energy is from the elements' crystals and molecules, whose runs had their own cutoff and k-meshes, with no correction. The electrons' responses are plain r²SCAN's. ε∞ is from our DFT code, by perturbation theory on a 3×3×3 mesh, with the cells as VASP had relaxed them. The ions' part of κ is VASP's, with Born charges from a finite field at one k-point. The spectrum is VASP's, of independent electrons on a 3×3×3 mesh, with the empty bands raised by HSE06's shift. Tauc's line is fitted where α is 30,000 to 200,000 per cm, and no gap is given where it ends well below the cells' lowest transitions. The index is at 633 nm, from our DFT code's ε∞, with that spectrum's dispersion.", "check_against_measurements": {"summary": "Against measurements on dense films and bulk glasses of oxides and oxynitrides, this method's mean error, and its root-mean-square error in a change, were: density 1% low and 5% (45 cases); Young's modulus 18% low and 21% (29 cases); index 1% high and 3% (34 cases); dielectric constant κ 3% low and 37% (76 cases); Tauc gap 13% low and 23% (31 cases, and 1 with no value). Over amorphous materials of all sorts, they were 1% high and 2% for 50 bond lengths, and 1% high and 13% for 53 coordination numbers. No formation energy or thermal conductivity was compared. Those cases had ε∞ from VASP's finite field at one k-point, so the index and κ with our DFT code's ε∞ haven't been compared with measurements.", "properties": {"density": {"bar": "met", "least_change_taken_as_resolved": "12%"}, "Young's modulus": {"bar": "missed, with an error in a change of 21% (23% among films), against a bar of 11% and 64% for predicting no change", "least_change_taken_as_resolved": "26%"}, "refractive index": {"bar": "missed, with an error in a change of 4.1% among films, against a bar of 3.5% and 19% for predicting no change", "least_change_taken_as_resolved": "7%"}, "dielectric constant κ": {"bar": "missed, with an error in a change of 37% (45% among films), against a bar of 15% and 90% for predicting no change", "least_change_taken_as_resolved": "57%"}, "mean bond length": {"bar": "missed, with an error in a change of 2.7% among films, against a bar of 2% and 22% for predicting no change", "least_change_taken_as_resolved": "4%"}, "mean coordination number": {"bar": "missed, with an error in a change of 13% (15% among films), against a bar of 10% and 69% for predicting no change", "least_change_taken_as_resolved": "17%"}}}, "atoms_in_the_cell": {"In": 36, "O": 59, "Zn": 5}, "density_g_per_cm3": 6.648, "youngs_modulus_gpa": 90.128, "mean_coordination": 5.415, "mean_bond_length_angstrom": 2.144, "formation_energy_ev_per_atom": -1.713, "static_dielectric_constant": 15.298, "refractive_index": 2.258, "bulk_modulus_gpa": 100.928, "shear_modulus_gpa": 33.352, "electronic_dielectric_constant": 4.632, "hse06_gap_between_levels_at_gamma_ev": 1.801, "failures": [], "structure_from_the_learned_potential": {"cubic_cell_side_angstrom": 11.073, "positions_angstrom": {"In": [[3.121, 8.796, 1.203], [8.412, 6.401, 2.921], [7.534, 2.396, 2.743], [3.535, 6.13, 3.549], [3.222, 4.367, 6.988], [10.585, 7.967, 7.982], [10.338, 10.316, 5.574], [2.505, 10.565, 6.94], [6.562, 4.942, 5.218], [5.645, 5.757, 9.323], [5.119, 1.569, 8.791], [4.58, 7.172, 6.706], [0.424, 5.668, 0.987], [5.195, 9.582, 9.619], [2.023, 2.27, 9.782], [4.457, 2.053, 5.136], [8.641, 8.576, 10.665], [10.697, 0.055, 1.826], [0.967, 10.334, 9.736], [7.802, 1.693, 5.779], [8.58, 10.85, 8.406], [10.392, 2.848, 3.377], [0.223, 4.87, 8.873], [8.075, 3.001, 8.528], [10.145, 2.577, 10.815], [0.277, 8.161, 3.418], [2.526, 0.057, 3.426], [4.846, 1.214, 1.189], [7.669, 7.616, 7.047], [0.358, 2.051, 6.893], [3.318, 4.836, 0.082], [2.268, 3.2, 3.151], [9.607, 4.863, 5.669], [5.949, 7.495, 1.693], [7.784, 10.205, 3.318], [2.529, 7.389, 9.243]], "O": [[10.19, 3.089, 8.626], [3.843, 1.811, 3.114], [7.861, 6.935, 0.643], [4.609, 2.754, 7.173], [7.382, 8.248, 3.026], [3.633, 4.528, 2.197], [6.777, 0.454, 2.073], [9.482, 1.967, 1.591], [8.75, 7.077, 8.904], [8.046, 3.716, 6.521], [1.596, 3.472, 7.952], [7.024, 1.296, 7.764], [6.909, 11.01, 5.089], [6.278, 5.974, 7.305], [0.584, 0.993, 10.961], [8.9, 1.469, 4.045], [3.663, 5.129, 9.074], [8.215, 6.39, 5.283], [10.291, 6.959, 2.137], [6.335, 5.7, 3.073], [10.143, 9.589, 9.446], [0.283, 8.459, 5.473], [6.309, 2.896, 4.567], [2.762, 3.304, 5.181], [1.583, 6.526, 4.005], [6.236, 2.852, 1.239], [4.603, 7.696, 8.816], [9.893, 9.972, 3.571], [5.766, 0.451, 10.439], [10.809, 5.971, 6.993], [1.465, 9.025, 7.939], [3.757, 11.014, 5.243], [4.15, 7.899, 2.812], [0.545, 6.812, 9.494], [8.799, 4.344, 3.538], [0.925, 1.383, 2.964], [8.598, 1.368, 9.951], [10.949, 3.358, 5.353], [5.212, 5.83, 0.318], [3.471, 10.827, 1.602], [2.627, 9.277, 10.304], [5.967, 8.523, 6.202], [1.059, 0.355, 5.663], [9.612, 0.83, 6.851], [5.146, 8.839, 0.424], [7.147, 4.364, 9.697], [7.286, 9.453, 9.268], [2.644, 6.507, 7.081], [9.088, 9.182, 6.936], [1.577, 0.795, 8.372], [1.285, 9.615, 2.334], [3.926, 2.466, 10.493], [4.465, 10.722, 7.905], [0.632, 4.142, 2.392], [2.263, 6.686, 0.559], [8.982, 10.167, 0.937], [4.5, 5.521, 5.325], [1.387, 4.041, 10.683], [9.995, 4.731, 10.836]], "Zn": [[1.199, 6.771, 5.861], [7.613, 0.424, 0.278], [8.407, 5.673, 10.341], [5.478, 10.334, 6.103], [5.656, 4.521, 1.734]]}}, "structure_relaxed_by_dft": {"cubic_cell_side_angstrom": 11.052, "positions_angstrom": {"In": [[3.113, 8.788, 1.199], [8.39, 6.388, 2.918], [7.524, 2.414, 2.729], [3.526, 6.116, 3.543], [3.225, 4.369, 6.968], [10.567, 7.953, 7.966], [10.313, 10.305, 5.557], [2.5, 10.529, 6.913], [6.539, 4.927, 5.222], [5.637, 5.774, 9.309], [5.121, 1.595, 8.789], [4.563, 7.177, 6.686], [0.427, 5.662, 0.974], [5.174, 9.579, 9.614], [2.018, 2.259, 9.754], [4.46, 2.029, 5.132], [8.616, 8.547, 10.641], [10.673, 0.043, 1.808], [0.975, 10.306, 9.711], [7.797, 1.694, 5.766], [8.566, 10.828, 8.393], [10.376, 2.837, 3.354], [0.226, 4.866, 8.849], [8.072, 2.995, 8.511], [10.137, 2.571, 10.792], [0.264, 8.145, 3.414], [2.519, 0.054, 3.422], [4.84, 1.214, 1.2], [7.655, 7.595, 7.031], [0.385, 2.051, 6.859], [3.322, 4.792, 0.08], [2.265, 3.192, 3.161], [9.595, 4.856, 5.652], [5.931, 7.483, 1.703], [7.759, 10.191, 3.313], [2.537, 7.355, 9.247]], "O": [[10.184, 3.084, 8.595], [3.846, 1.811, 3.113], [7.838, 6.91, 0.652], [4.61, 2.757, 7.164], [7.366, 8.23, 3.036], [3.621, 4.513, 2.194], [6.757, 0.467, 2.079], [9.458, 1.953, 1.578], [8.72, 7.045, 8.886], [8.035, 3.719, 6.509], [1.606, 3.473, 7.934], [7.009, 1.289, 7.745], [6.888, 11.001, 5.08], [6.255, 5.96, 7.282], [0.583, 0.981, 10.937], [8.893, 1.452, 4.034], [3.649, 5.137, 9.058], [8.212, 6.38, 5.265], [10.267, 6.938, 2.127], [6.302, 5.694, 3.093], [10.123, 9.565, 9.433], [0.296, 8.455, 5.471], [6.3, 2.889, 4.56], [2.744, 3.265, 5.193], [1.567, 6.507, 3.987], [6.227, 2.857, 1.213], [4.609, 7.692, 8.795], [9.874, 9.938, 3.558], [5.75, 0.466, 10.423], [10.786, 5.961, 6.985], [1.463, 9.006, 7.928], [3.758, 10.97, 5.227], [4.128, 7.894, 2.819], [0.536, 6.804, 9.491], [8.766, 4.321, 3.501], [0.923, 1.376, 2.943], [8.594, 1.364, 9.925], [10.926, 3.352, 5.327], [5.203, 5.826, 0.322], [3.446, 10.819, 1.585], [2.656, 9.267, 10.269], [5.962, 8.511, 6.18], [1.069, 0.352, 5.629], [9.61, 0.836, 6.842], [5.147, 8.836, 0.439], [7.1, 4.336, 9.672], [7.264, 9.432, 9.25], [2.631, 6.511, 7.078], [9.065, 9.165, 6.916], [1.579, 0.789, 8.342], [1.275, 9.58, 2.308], [3.913, 2.49, 10.491], [4.451, 10.72, 7.895], [0.636, 4.139, 2.382], [2.278, 6.671, 0.541], [8.956, 10.132, 0.94], [4.47, 5.497, 5.326], [1.373, 4.023, 10.663], [9.969, 4.714, 10.822]], "Zn": [[1.198, 6.755, 5.846], [7.604, 0.428, 0.279], [8.37, 5.633, 10.338], [5.491, 10.338, 6.149], [5.643, 4.513, 1.743]]}}, "run_times": ["melt and quench on the learned potential PET-MAD-S 1.6, 4 runs (100 atoms): 2,881 to 4,192 s each on 16 vCPUs (AMD EPYC, Intel Xeon).", "r²SCAN response to a field in our DFT code, 4 runs (100 atoms): 33 to 39 s each on one H100."]}